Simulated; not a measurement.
{"formula": "CaAg4Ge2", "space_group": "Cmmm", "property": "relaxed structure and formation energy", "method": {"name": "r²SCAN", "program": "dft", "known_error": "On alloys and other crystals with few anions or none in our tests, it missed measured formation enthalpies by 0.05 eV per atom and volumes by 1.5% on average. Its competing phases and elements may have used any of our builds. Put on one zero, their energies agreed within 0.13 meV per atom in nine of ten, but about one magnetic run in fifty ended in another state."}, "notes": ["A learned potential took the relaxation's first steps, and DFT finished it. No distortion of lower symmetry was looked for, except any that an order of spins or orbitals brings, so the crystal may be unstable against one.", "The hull is built from a list of measured and predicted phases of these elements, in the same method. Most of those were relaxed by a learned potential and then loosely by DFT, which in a few left the potential's cell as it was.", "In our tests the cohesive energies of 22 transition metals missed by 0.4 eV per atom on average, and a compound carries its elements' errors in proportion.", "The states at the Fermi level are averaged over about 0.1 eV.", "A label such as Ag1 counts that element's sites, in the structure's order.", "The formation energy is relative to fcc Ca, fcc Ag and diamond Ge.", "Our list of phases has no other structure of this formula, so none was compared."], "values": {"formation_energy_eV_per_atom": -0.198, "energy_above_hull_meV_per_atom": 42, "cohesive_energy_eV_per_atom": 3.24, "band_gap_eV": 0.0, "states_at_fermi_level_per_eV_per_atom": 0.31, "unenhanced_sommerfeld_coefficient_mJ_per_K2_per_mol_of_atoms": 0.72, "density_g_per_cm3": 7.49, "volume_Å3_per_atom": 19.53, "magnetic_order": "none", "dimensions_of_bonding": 3, "is_polar": false, "nearest_neighbours_Å": {"Ge–Ge": 2.41, "Ag–Ge": 2.62, "Ca–Ge": 3.28}, "neighbours": {"Ca": "8 Ge at 3.28 Å and 8 Ag (4 at 3.45 and 4 at 3.46 Å)", "Ag1": "2 Ge at 2.62 Å (110° apart), 8 Ag (2 at 2.91, 2 at 2.92 and 4 at 3.05 Å) and 2 Ca at 3.46 Å", "Ag2": "2 Ge at 2.62 Å (111° apart), 8 Ag (4 at 2.92 and 4 at 3.05 Å) and 2 Ca at 3.45 Å", "Ge": "1 Ge at 2.41 Å, 4 Ag at 2.62 Å and 4 Ca at 3.28 Å"}, "lowest_mixture_of_other_formulas": [{"formula": "Ag", "share_of_atoms": 0.571}, {"formula": "CaGe2", "space_group": "R-3m", "share_of_atoms": 0.429, "formation_energy_eV_per_atom": -0.56, "structure_is_from": "the Materials Project"}], "energy_above_that_mixture_meV_per_atom": 42}, "structure": {"cell": {"a": 4.306, "b": 14.741, "c": 4.307}, "sites": [["Ca", "2a", 0, 0, 0], ["Ag", "4i", 0, 0.3165, 0], ["Ag", "4j", 0, 0.1828, 0.5], ["Ge", "4j", 0, 0.4182, 0.5]], "relaxed_in": "r²SCAN", "before_relaxation": {"source": "a calculated one from the Alexandria database", "space_group": "Cmmm", "cell": {"a": 4.343, "b": 14.807, "c": 4.37}, "sites": [["Ca", "2a", 0, 0, 0], ["Ag", "4i", 0, 0.3175, 0], ["Ag", "4j", 0, 0.183, 0.5], ["Ge", "4j", 0, 0.4181, 0.5]]}}, "notes_on_the_results": {"notes": ["The relaxed crystal is itself among the listed phases, one from Alexandria.", "No lower state came from starting with parallel spins."]}, "run_times": {"relaxation_and_ground_state": ["The learned potential PET-MAD, first guess at the structure, which DFT may not use (7 atoms): 12 s on 4 vCPUs (AMD EPYC).", "r²SCAN single point, 5 runs (7 atoms): from 4 s (224 k-points, light settings) to 17 s (224 k-points, spin-polarised, light settings) on 4 vCPUs, summing to 61 s.", "r²SCAN relaxation, 2 runs (7 atoms, 6 steps): 23 s (280 k-points) and 28 s (672 k-points) on 4 vCPUs.", "r²SCAN single point with band energies (7 atoms, 336 k-points, bands at 286 k-points): 16 s on 4 vCPUs (AMD EPYC 9R45).", "Together these used 9.3 vCPU-minutes."]}}